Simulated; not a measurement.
{"material": "amorphous SiO₂/largely crystalline HfO₂ with an oxide layer of 50% Nd and 50% Sc", "family": "dipole layers between amorphous silica and largely crystalline hafnia", "design": {"dopant": "Sc", "codopant": "Nd", "share": 50}, "added_cations_1e14_per_cm2": {"Nd": 3.63, "Sc": 3.63}, "method": "Learned potentials made this structure. NEP89 quenched the two films, and PET-MAD relaxed them, and then, with every mass set to 25 u, melted the middle of the stack at 5000 K, held it at 3200 K for 4.5 ps, cooled it to 1400 K in 9 ps and then to 100 K, and relaxed it. r²SCAN in our DFT code at 500 eV (PAW, Γ point, dipole correction) then relaxed it for up to 12 steps, towards 0.12 eV/Å. Atoms tagged 0 stayed where the potentials put them, and those tagged 2 moved as one body. The undoped stacks' and crystalline oxides' values were calculated beforehand in our DFT code, with the same PAW files. A threshold shift is the vacuum step of a blank, which is the same stack with a layer of HfO₂, less this stack's. The learned potential is poor for open 4f shells, so it melted La in place of Nd, and only the DFT relaxation tells the two apart. There Nd is trivalent, with its 4f electrons held in the core, so their levels are left out of the gap.", "check_against_measurements": "This method missed its check: for six elements, differences between mean shifts were 0.32 V off, where 0.25 was allowed and predicting no change gives 0.44. That supports a large change's direction, and not its size. The other quantities are unchecked. No measured shift was compared for Nd. Measured with Sc alone, in other stacks: −0.05 V for a whole film of its oxide, with fixed charge taken out (Adachi et al., ECS Transactions 11(4), 157, 2007).", "limits": "There is no silicon channel, gate metal or fixed charge, and the layer was put at the interface by hand. The potentials have no explicit long-range electrostatics. PET-MAD's energies favour large dipoles more than r²SCAN's do, so it probably exaggerates differences between layers. The slab's free faces can set its gap. The melt's height is fixed by an assumed volume for each oxide, which the added thickness mostly repeats.", "note": "This is one small glass. Its step scatters from glass to glass by 0.6 to 1.2 V, depending on the layer, so only the mean of many is a prediction. A state's shares are as our DFT code divides it among the atoms, and another division would give other shares.", "caution": "Some of these results are doubtful; see the notes after them.", "zero_of_the_shifts": "The blank only adds HfO₂ to HfO₂, which should shift nothing, yet its vacuum step lies 0.26 ± 0.05 V from that of the stack with no layer, for an unknown cause. So the zero of these shifts is unsure by about that much, and those from the blank were mostly more negative than the measured ones.", "threshold_shift_of_all_cells_V": {"mean": -0.433, "standard_error": 0.063, "cells": 128, "mean_from_the_stack_with_no_layer": -0.168}, "r2SCAN": {"vacuum_step_hafnia_less_silica_eV": -1.189, "slab_gap_eV": 4.257, "highest_filled_state_shares": {"Si": 0.0, "O": 0.96, "Hf": 0.03, "Nd": 0.0, "Sc": 0.01}, "lowest_empty_state_shares": {"Si": 0.0, "O": 0.4, "Hf": 0.56, "Nd": 0.01, "Sc": 0.03}, "threshold_shift_V": -0.207, "largest_force_left_eV_per_angstrom": 1.05, "dopants": {"Nd": {"effective_coordination_number": 4.89, "oxygen_bond_angstrom": 2.353, "share_of_its_oxygens_on_Si": 0.63, "share_of_its_oxygens_on_Hf": 0.47}, "Sc": {"effective_coordination_number": 4.85, "oxygen_bond_angstrom": 2.091, "share_of_its_oxygens_on_Si": 0.25, "share_of_its_oxygens_on_Hf": 0.7}}, "Si_O_Si_bridges": 43, "oxygens_on_one_Si": 11, "O_O_bonds": 0}, "structure_from_the_learned_potentials": {"cell_angstrom": [10.5, 10.5, 29.0], "elements": "Si O O Si O O O O O O O O O O Si O O O O Si O Si O Si O O O Si O O Si O Si Si O O O O O Si O O Si Si Si Si Si O O O O O O Si Si O O O Si Si Si Si O O O O O O Si Si O O O O Hf O O Hf Hf O O Hf O O O O O Hf Hf O O Hf Hf O O Hf O O O O O Hf O O O Hf Hf Hf O O Hf O O O Hf O O O O O O O O Hf O Hf Hf Hf Hf O O O O O O O O Hf Hf Hf Hf O O O Nd O O O O O Sc Nd O O O Sc Nd Sc Sc Nd O O O O", "tags": "10011111001101001000000010101101100110010001010000011001001111001111100122122122222111111222112121112121222112121222112211221121211122121222111111111111111111111111", "positions_angstrom": [[5.974, 5.618, 9.924], [6.033, 1.217, 6.325], [3.886, 8.082, 8.641], [5.582, 4.349, 12.685], [0.514, 2.149, 11.302], [0.99, 6.578, 11.839], [10.152, 0.696, 9.481], [7.548, 5.261, 10.298], [4.447, 2.524, 8.052], [1.002, 2.716, 5.289], [4.926, 2.94, 12.969], [7.269, 4.256, 12.723], [8.086, 0.843, 8.011], [1.507, 8.017, 9.787], [3.244, 1.565, 8.582], [6.092, 9.52, 7.858], [2.505, 1.674, 12.662], [9.304, 9.105, 8.06], [6.905, 5.936, 6.054], [1.547, 9.244, 5.892], [5.449, 5.414, 8.304], [9.769, 4.477, 8.521], [0.288, 3.91, 7.421], [2.596, 6.413, 6.015], [8.906, 9.806, 12.788], [10.462, 9.365, 5.613], [8.041, 9.833, 10.274], [6.982, 0.121, 7.028], [5.475, 5.328, 14.034], [5.171, 4.838, 11.142], [2.14, 1.703, 5.903], [9.735, 4.602, 11.827], [4.939, 8.124, 11.318], [4.805, 9.402, 8.828], [7.857, 9.764, 5.959], [9.233, 3.192, 9.362], [3.443, 7.496, 11.462], [8.753, 5.523, 7.831], [1.642, 5.239, 5.417], [2.093, 2.562, 11.391], [5.622, 3.816, 6.153], [9.032, 7.354, 5.996], [8.516, 5.862, 6.267], [1.362, 1.291, 16.455], [4.952, 2.414, 6.501], [9.734, 2.015, 10.337], [9.152, 8.893, 6.425], [4.192, 6.049, 5.996], [2.104, 0.169, 5.351], [2.278, 7.878, 5.31], [9.487, 4.816, 5.406], [1.916, 4.184, 11.42], [1.544, 9.18, 12.231], [5.515, 5.344, 6.668], [2.284, 7.912, 8.393], [4.978, 9.529, 10.447], [2.138, 6.531, 7.57], [2.01, 1.713, 7.539], [8.896, 10.321, 8.992], [1.867, 7.868, 11.371], [0.617, 5.162, 11.16], [8.233, 5.251, 11.821], [3.814, 0.082, 8.419], [1.738, 9.137, 7.496], [0.229, 5.285, 9.586], [8.631, 1.597, 11.431], [5.825, 7.178, 10.334], [2.873, 2.031, 10.073], [7.974, 0.117, 11.718], [0.465, 4.179, 5.831], [3.65, 2.209, 5.554], [6.551, 0.449, 12.268], [7.253, 10.048, 23.645], [2.005, 3.037, 23.662], [8.057, 8.653, 19.628], [2.005, 10.042, 23.65], [4.448, 6.534, 23.711], [4.869, 8.239, 19.032], [5.877, 3.037, 22.171], [9.692, 3.041, 23.708], [7.252, 3.044, 23.638], [0.632, 10.042, 22.179], [9.694, 6.544, 23.702], [4.242, 4.991, 18.064], [10.376, 3.383, 17.654], [0.312, 0.736, 17.624], [0.78, 2.615, 20.018], [7.03, 0.771, 16.23], [10.406, 9.249, 16.547], [2.005, 6.544, 23.661], [4.448, 3.032, 23.706], [0.634, 3.043, 22.188], [10.258, 5.125, 19.071], [9.114, 4.496, 14.966], [10.017, 4.792, 21.893], [2.346, 1.172, 19.558], [2.041, 8.29, 21.699], [0.847, 10.155, 20.082], [6.088, 9.79, 20.052], [6.487, 2.59, 15.57], [7.289, 8.291, 21.694], [2.732, 6.337, 17.396], [10.016, 8.293, 21.887], [4.304, 7.685, 17.147], [2.044, 4.794, 21.706], [8.547, 8.292, 23.276], [3.297, 1.284, 23.284], [6.749, 1.181, 19.448], [1.77, 5.01, 18.671], [7.291, 4.8, 21.69], [9.694, 1.94, 18.899], [4.448, 10.034, 23.709], [0.555, 6.734, 20.128], [9.694, 10.042, 23.702], [8.544, 1.292, 23.273], [7.288, 1.293, 21.687], [3.546, 2.737, 19.614], [5.831, 6.512, 20.053], [10.016, 1.295, 21.889], [4.761, 1.285, 21.887], [3.27, 7.04, 19.513], [9.368, 8.482, 18.086], [4.766, 4.788, 21.896], [3.297, 8.284, 23.284], [6.133, 3.09, 19.941], [7.057, 4.911, 19.403], [8.544, 4.792, 23.276], [1.683, 8.379, 19.566], [5.878, 10.038, 22.176], [10.023, 5.876, 17.242], [5.622, 0.891, 17.807], [3.345, 9.751, 19.362], [2.041, 1.297, 21.699], [4.764, 8.286, 21.893], [8.483, 6.4, 19.394], [7.254, 6.543, 23.655], [8.556, 0.133, 19.632], [0.635, 6.543, 22.184], [5.883, 6.538, 22.181], [3.3, 4.785, 23.289], [0.268, 4.355, 15.969], [2.035, 5.376, 15.838], [7.916, 1.834, 17.912], [7.511, 7.137, 15.316], [4.561, 2.95, 17.248], [2.64, 1.58, 17.415], [5.755, 10.127, 15.207], [1.513, 8.062, 17.58], [8.797, 3.749, 19.616], [8.776, 10.318, 15.882], [8.689, 8.023, 13.841], [0.566, 0.343, 13.298], [10.266, 8.131, 14.97], [7.083, 5.073, 17.351], [6.796, 8.216, 18.156], [7.21, 4.482, 15.139], [4.717, 0.734, 13.267], [8.22, 6.839, 17.205], [3.317, 4.732, 19.878], [5.344, 7.715, 14.983], [8.314, 6.708, 12.471], [5.398, 8.455, 12.815], [0.991, 2.464, 15.419], [1.416, 10.434, 15.537]]}, "structure_after_r2SCAN": {"cell_angstrom": [10.5, 10.5, 29.0], "elements": "Si O O Si O O O O O O O O O O Si O O O O Si O Si O Si O O O Si O O Si O Si Si O O O O O Si O O Si Si Si Si Si O O O O O O Si Si O O O Si Si Si Si O O O O O O Si Si O O O O Hf O O Hf Hf O O Hf O O O O O Hf Hf O O Hf Hf O O Hf O O O O O Hf O O O Hf Hf Hf O O Hf O O O Hf O O O O O O O O Hf O Hf Hf Hf Hf O O O O O O O O Hf Hf Hf Hf O O O Nd O O O O O Sc Nd O O O Sc Nd Sc Sc Nd O O O O", "tags": "10011111001101001000000010101101100110010001010000011001001111001111100122122122222111111222112121112121222112121222112211221121211122121222111111111111111111111111", "positions_angstrom": [[5.935, 5.653, 9.822], [6.033, 1.217, 6.325], [3.886, 8.082, 8.641], [5.021, 4.307, 12.267], [0.698, 2.267, 11.128], [0.922, 6.583, 11.874], [10.186, 0.66, 9.466], [7.408, 5.074, 10.215], [4.447, 2.524, 8.052], [1.002, 2.716, 5.289], [4.125, 2.977, 12.164], [6.699, 4.109, 12.464], [8.086, 0.843, 8.011], [1.574, 7.968, 9.822], [3.244, 1.565, 8.582], [6.092, 9.52, 7.858], [2.309, 1.57, 12.762], [9.304, 9.105, 8.06], [6.905, 5.936, 6.054], [1.547, 9.244, 5.892], [5.449, 5.414, 8.304], [9.769, 4.477, 8.521], [0.288, 3.91, 7.421], [2.596, 6.413, 6.015], [8.588, 9.755, 12.785], [10.462, 9.365, 5.613], [7.98, 9.927, 10.245], [6.982, 0.121, 7.028], [4.722, 5.139, 13.641], [4.835, 5.025, 10.832], [2.14, 1.703, 5.903], [9.544, 4.565, 11.867], [5.007, 8.093, 11.245], [4.805, 9.402, 8.828], [7.857, 9.764, 5.959], [9.238, 3.154, 9.336], [3.493, 7.572, 11.646], [8.753, 5.523, 7.831], [1.642, 5.239, 5.417], [2.345, 2.662, 11.514], [5.622, 3.816, 6.153], [9.032, 7.354, 5.996], [8.516, 5.862, 6.267], [0.558, 1.109, 15.996], [4.952, 2.414, 6.501], [9.871, 2.027, 10.3], [9.152, 8.893, 6.425], [4.192, 6.049, 5.996], [2.104, 0.169, 5.351], [2.278, 7.878, 5.31], [9.487, 4.816, 5.406], [1.849, 4.258, 11.558], [1.545, 9.173, 12.247], [5.515, 5.344, 6.668], [2.284, 7.912, 8.393], [4.914, 9.545, 10.472], [2.138, 6.531, 7.57], [2.01, 1.713, 7.539], [8.896, 10.333, 8.984], [1.843, 7.846, 11.419], [0.489, 5.132, 11.252], [7.947, 5.034, 11.793], [3.814, 0.082, 8.419], [1.738, 9.137, 7.496], [0.165, 5.258, 9.654], [8.894, 1.509, 11.52], [5.884, 7.235, 10.2], [2.92, 1.936, 10.104], [7.867, 0.206, 11.691], [0.465, 4.179, 5.831], [3.65, 2.209, 5.554], [6.483, 0.838, 12.068], [6.32, 9.887, 23.124], [1.072, 2.876, 23.141], [7.173, 8.449, 19.169], [1.073, 9.88, 23.129], [3.516, 6.373, 23.19], [4.008, 8.079, 18.481], [4.945, 2.876, 21.649], [8.76, 2.88, 23.187], [6.32, 2.883, 23.117], [-0.3, 9.881, 21.657], [8.762, 6.383, 23.181], [3.417, 4.81, 17.627], [9.494, 3.131, 17.136], [-0.335, 0.605, 17.325], [-0.21, 2.589, 19.54], [6.134, 0.596, 15.829], [9.529, 9.092, 16.219], [1.072, 6.383, 23.139], [3.516, 2.871, 23.185], [-0.298, 2.882, 21.666], [9.416, 4.846, 18.656], [8.29, 4.331, 14.532], [9.085, 4.63, 21.372], [1.399, 0.924, 18.969], [1.108, 8.128, 21.177], [-0.065, 9.969, 19.595], [5.151, 9.621, 19.551], [5.518, 2.375, 15.064], [6.357, 8.13, 21.172], [1.887, 6.139, 16.896], [9.083, 8.132, 21.366], [3.488, 7.466, 16.591], [1.112, 4.633, 21.184], [7.615, 8.131, 22.754], [2.364, 1.123, 22.762], [5.848, 1.008, 18.988], [0.914, 4.793, 18.14], [6.358, 4.638, 21.168], [8.767, 1.776, 18.419], [3.515, 9.873, 23.188], [-0.308, 6.511, 19.623], [8.761, 9.881, 23.18], [7.611, 1.131, 22.751], [6.355, 1.131, 21.166], [2.597, 2.504, 19.097], [4.958, 6.416, 19.524], [9.084, 1.134, 21.367], [3.829, 1.124, 21.366], [2.388, 6.904, 18.968], [8.692, 8.321, 17.85], [3.834, 4.627, 21.374], [2.364, 8.123, 22.763], [5.179, 2.937, 19.388], [6.168, 4.777, 18.873], [7.612, 4.63, 22.754], [0.742, 8.171, 19.041], [4.946, 9.877, 21.655], [9.208, 5.602, 16.842], [4.744, 0.625, 17.344], [2.406, 9.603, 18.797], [1.108, 1.136, 21.178], [3.832, 8.124, 21.372], [7.62, 6.215, 18.895], [6.322, 6.382, 23.133], [7.638, -0.025, 19.129], [-0.297, 6.381, 21.662], [4.951, 6.377, 21.66], [2.367, 4.624, 22.768], [-0.565, 4.168, 15.508], [1.204, 5.183, 15.333], [6.972, 1.734, 17.444], [6.493, 6.834, 14.924], [3.766, 2.742, 16.873], [1.905, 1.426, 16.811], [4.898, 9.968, 14.687], [0.692, 7.865, 17.049], [7.855, 3.552, 19.113], [7.874, 10.146, 15.666], [7.734, 7.935, 13.565], [0.304, 0.452, 12.927], [8.986, 7.689, 15.068], [6.275, 4.882, 16.866], [6.003, 8.087, 17.642], [6.389, 4.386, 14.834], [4.454, 0.628, 12.76], [7.549, 6.74, 16.672], [2.423, 4.496, 19.374], [4.458, 7.527, 14.48], [7.896, 6.53, 12.342], [5.65, 8.39, 12.662], [0.118, 2.22, 14.91], [0.506, 10.209, 15.145]]}, "notes_on_the_results": {"known_limit": "Where our DFT code holds a lanthanide's 4f shell in the core, it uses pslibrary's PAW files with an added f projector. That projector was set by agreement with VASP, so a repeat in VASP isn't wholly independent. "}, "run_times": ["melt and quench of 2 cells with the learned potential PET-MAD, 64 runs (164 atoms): 2,202 to 6,378 s each on 4 vCPUs (AMD EPYC, Intel Xeon).", "r²SCAN relaxation in our DFT code, 128 runs (164 atoms): 132 to 704 s each on 16 vCPUs (AMD EPYC, Intel Xeon).", "HSE06 single point in our DFT code, 4 runs (164 atoms): 435 to 778 s each on 16 vCPUs (AMD EPYC)."]}